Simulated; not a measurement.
{"material": "amorphous Hf₈₈Mg₁₂ oxide", "nominal_atomic_percent": {"Hf": 30.56, "Mg": 4.17, "O": 65.28}, "how_its_cells_were_made": "The learned potential PET-MAD-S 1.6 cooled 6 melts of about 99 atoms (starting temperature 4300 to 4500 K) at 96 to 890 K/ps, with its pressure corrected to DFT's, to 45% of their starting temperature, and then to 300 K in a few ps. VASP, in r²SCAN+rVV10 without spin, then relaxed each glass's atoms and volume at 0 K. Springs kept the hot anions from pairing. So fast a quench leaves more disorder than a real glass has, and the composition may really crystallise or unmix.", "cell": "Number 2 of 6. One cell's values scatter about the glass's.", "atoms_in_the_cell": {"Hf": 30, "Mg": 4, "O": 64}, "structure": {"method": "A learned potential's quench, last relaxed in r²SCAN+rVV10 by our DFT code.", "cubic_cell_side_angstrom": 10.649, "positions_angstrom": {"Hf": [[4.44, 8.07, 7.97], [2.52, 3.7, 4.61], [7.86, 5.31, 4.25], [4.97, 2.33, 0.96], [0.24, 0.53, 4.42], [5.43, 2.23, 4.13], [4.78, 3.15, 7.34], [3.33, 5.64, 2.33], [10.53, 7.4, 7.62], [2.0, 2.31, 9.53], [2.98, 0.65, 6.07], [7.37, 10.53, 0.97], [2.43, 7.89, 5.31], [10.15, 3.19, 6.4], [8.31, 2.27, 2.93], [7.62, 5.52, 7.66], [2.32, 5.34, 7.69], [9.86, 7.71, 0.22], [2.99, 0.23, 3.0], [7.71, 8.63, 8.48], [4.55, 0.2, 9.1], [9.46, 7.94, 4.31], [4.88, 5.26, 10.08], [10.63, 0.67, 0.72], [10.29, 0.51, 8.2], [2.32, 8.26, 0.33], [6.05, 7.28, 1.79], [0.05, 5.5, 2.46], [7.17, 0.93, 6.4], [7.94, 4.63, 0.7]], "Mg": [[10.29, 4.23, 9.57], [4.71, 5.83, 5.03], [7.52, 2.28, 9.6], [6.61, 7.83, 5.78]], "O": [[0.32, 5.42, 8.09], [1.68, 6.59, 1.49], [2.54, 6.27, 4.28], [0.33, 2.71, 8.27], [7.26, 1.12, 4.46], [9.01, 0.47, 2.03], [5.83, 4.61, 8.25], [7.55, 7.48, 4.09], [3.96, 9.93, 7.19], [3.7, 4.77, 6.38], [1.12, 0.46, 9.53], [3.73, 6.4, 8.86], [8.27, 2.66, 0.86], [5.85, 9.28, 9.08], [9.48, 9.88, 4.59], [6.57, 6.21, 10.63], [9.84, 5.53, 0.49], [9.9, 7.52, 2.32], [0.78, 7.58, 9.6], [4.2, 6.87, 0.77], [2.1, 9.81, 4.63], [8.36, 4.17, 9.17], [6.06, 0.88, 10.47], [9.04, 0.77, 9.86], [3.96, 4.23, 0.97], [3.89, 1.97, 2.6], [3.87, 2.43, 5.65], [3.12, 9.4, 1.75], [6.33, 9.22, 1.89], [3.31, 1.6, 7.94], [2.16, 7.35, 7.24], [8.24, 8.93, 10.57], [8.68, 4.43, 6.25], [4.43, 0.32, 4.53], [1.23, 4.14, 6.08], [1.98, 1.74, 4.46], [1.0, 0.59, 2.49], [3.56, 1.39, 10.52], [6.22, 2.79, 6.0], [6.93, 3.6, 3.61], [4.87, 6.71, 3.22], [3.14, 3.96, 8.97], [0.67, 2.64, 0.3], [6.15, 3.62, 10.6], [7.15, 9.62, 6.73], [9.84, 2.26, 4.56], [0.46, 9.32, 0.68], [1.64, 4.32, 2.88], [7.37, 5.81, 2.26], [6.36, 7.22, 7.83], [8.87, 1.6, 7.13], [0.83, 0.64, 6.47], [9.86, 5.87, 4.27], [9.22, 4.1, 2.6], [9.72, 9.28, 8.08], [8.69, 7.23, 6.57], [4.29, 4.23, 3.8], [0.42, 7.87, 5.64], [3.39, 9.13, 9.54], [8.84, 6.93, 9.01], [6.55, 5.7, 5.71], [5.96, 1.48, 8.08], [4.46, 7.68, 5.92], [6.38, 1.52, 2.23]]}}, "density": {"method": "The volume that VASP's r²SCAN+rVV10 gave after the learned potential's quench.", "known_error": "It was 4% from the measured density (root mean square) in 45 oxide glasses and dense films.", "g_per_cm3": 8.91}, "thermal_conductivity": {"method": "Calculated by the harmonic theory of Allen and Feldman, in r²SCAN+rVV10 without spin, by our plane-wave PAW DFT code. That relaxed the cell's atoms again at its volume, to 0.003 eV/Å, and found its force constants by perturbation theory, at 500 eV and Γ. They were interpolated to 4×4×4 wavevectors, with the long-ranged forces of the Born charges. A mode's diffusivity sums its couplings to the others by the heat flux, and we gave that sum's delta function a Gaussian's standard deviation of 1.2 meV, which is four spacings of the lower half of the modes. The modes have Bose–Einstein statistics, and the structure is frozen at every temperature. Anharmonicity, the long free paths of sound waves, any electrons' heat and a film's interfaces are left out.", "known_error": "It usually reads low, and it failed its check on films. For about 55 bulk oxide glasses at room temperature, it gave a median 0.8 of the measured value, and 0.65 to 1.1 for eight in ten. About a quarter of those were measured as diffusivities, which we multiplied by our own heat capacities. For 19 oxide and nitride films the median was 0.8 too, but that range was 0.5 to 1.6, and it predicted the changes between one laboratory's films no better than assuming none. In–Zn and In–Ga–Zn oxides read 0.45 to 0.75, and no oxide of Hf or Zr could be checked. Other temperatures are nearly unchecked, and the cold values can be much lower still, as Si₃N₄'s was at 100 K.", "at_300_k_w_per_m_k": 0.828, "along_x_y_and_z_at_300_k_w_per_m_k": [0.808, 0.811, 0.863], "by_temperature_w_per_m_k": {"100 K": 0.39, "150 K": 0.547, "200 K": 0.67, "250 K": 0.762, "300 K": 0.828, "400 K": 0.91, "500 K": 0.957, "600 K": 0.985}}, "dielectric_response": {"method": "Perturbation theory in r²SCAN+rVV10 by our DFT code, on a shifted 2×2×2 mesh, with the ions' part from the harmonic modes at Γ. One soft mode can dominate that part in a cell.", "known_error": "These weren't themselves checked against measurements. In 356 oxide cells both constants were a median 2% above those of a method in VASP, whose static constant erred by about 25% against measured oxides. That one was 1.6 to 1.8 times too high for five of nine films with much La or Zr, and only 0.4 to 0.6 of the four highest measured constants, those of Nb₂O₅, SrTa₂O₆, LaLuO₃ and a bismuth borate.", "electronic_dielectric_constant": 4.22, "static_dielectric_constant": 17.9, "mean_born_charges_e": {"Hf": 4.89, "Mg": 2.2, "O": -2.43}}, "notes_on_the_results": {"remarks": ["2 of the 6 melts showed Bragg peaks at first, and ended amorphous only when cooled again, faster."]}, "run_times": ["r²SCAN+rVV10 relaxation, perturbation theory with a field and Allen–Feldman sums in our DFT code (98 atoms): 839 s on 16 vCPUs (AMD EPYC)."]}